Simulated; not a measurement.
{"fragment": "SiFI", "formula": "SiFI", "face": "CoSi₂(110)", "about": "Part of a network of reactions for the thermal atomic layer deposition of CoSi2 on itself. The slab was cut from the crystal at rev-vdW-DF2's lattice (a = 5.349 Å), and is 7.6 Å thick, with its lowest 60% of atoms held and Co and Si outermost. In rev-vdW-DF2 its surface energy is 16% above that of the lowest face that was tried, (111), at chemical potentials midway between those of the film's equilibria with its two neighbouring solids. In rev-vdW-DF2's tests of this slab with Cl, CO and an adatom, a finer k-mesh than the energies' moved an energy of adsorption by up to 0.03 eV (1.8%), a wider cell (where the site was the same) by 0.02 eV (1.3%), and more held layers by 0.03 eV (1.8%), where the percentages are of those energies' mean size.", "method": "Plane-wave PAW DFT. rev-vdW-DF2 made the structures and vibrations, from starts that learned potentials proposed, and r²SCAN+rVV10, optB88-vdW and RPBE are single points on those structures. optB88-vdW is close kin to rev-vdW-DF2, so their agreement shows little, and RPBE has no dispersion, so it binds large fragments too weakly. A star marks what is adsorbed. Each fragment is alone in its cell on a clean face, where a film that grows is crowded and rough. Energies are electronic, with no zero-point energy unless they say so. The slab is Co30Si60, with its lowest 54 atoms held, in a cell of 1.21 nm² by 25 Å, with a dipole correction. Its k-mesh is 2×2 shifted for structures and 3×3 shifted for energies, which are extrapolated from a Gaussian smearing of 0.2 eV. Each energy had a search for lower electronic states. rev-vdW-DF2's also tested for a magnet, and the other methods have spin only where it found one. Free molecules and solids were relaxed in rev-vdW-DF2 too, in cells and meshes of their own, and each method has one cutoff for them and the slab. Atoms count as bonded within 1.22 times the sum of their covalent radii plus 0.1 Å, and hollows of different stacking aren't told apart. Wavenumbers are with the slab held still, so by the reduced mass the stretch of a bond to one of its atoms is too low, by up to about half where that atom is much the lighter.", "search": "The learned potential PET-MAD relaxed 112 starts, which were made by docking it at random sites. It then tried 64 changes to the lowest. Another learned potential relaxed 144 more starts. DFT relaxed 5 of the proposed structures.", "known_errors": ["Against 9 binding energies of H, O and small molecules on Ru, Rh and Ir, derived from measurements, the mean absolute error was 0.33 eV (29% of the mean size) in rev-vdW-DF2, 0.49 (43%) in r²SCAN+rVV10, 0.33 (29%) in optB88-vdW and 0.29 (25%) in RPBE. In rev-vdW-DF2, all of them were too strong. RPBE's error is mostly that of NH₃ and two alkanes, which it binds too weakly or not at all. In rev-vdW-DF2, 7 differences between them of over 0.2 eV (0.61 on average) were 25% off, and 100% had the right sign. So rev-vdW-DF2 missed our pass mark (0.2 eV and 25%, with differences under 50% off and 85% right in sign). Trends between faces are barely tested. No measured case had a halogen, a precursor or a large ligand, or was on Mo or a compound.", "A random 75 early fragments were searched again, about three times as hard and from another seed. In rev-vdW-DF2 that found a state over 0.1 eV lower (3% of a mean formation energy) in 6 of them, by at most 0.8 eV. The larger ones among them had had about 50 to 65 starts on PET-MAD, where later ones have 112."], "first_starts_that_became_something_else_on_PET-MAD": {"SiF* + I*": 26, "F* + I* + Si*": 2, "SiI* + F*": 1}, "formation_energy_eV": {"reaction": "HF(g) + SiH4(g) + HI(g) → SiFI* + 3 H2(g)", "rev-vdW-DF2": -2.88, "r²SCAN+rVV10": -3.09, "optB88-vdW": -2.88, "RPBE": -2.06, "range": "1.03 eV, 38% of their mean size (0.21 eV without RPBE)", "signs": "agree"}, "in_rev-vdW-DF2": {"bonded": "Si to 1 Co and 1 Si; I to 1 Co", "bonds_to_the_slab_Å": {"Si2–Co(s)": [2.18], "Si2–Si(s)": [2.42], "I3–Co(s)": [2.68]}, "own_bonds_Å": {"F1–Si2": 1.61, "Si2–I3": 2.64}, "bader_charge_e": 0.08, "bader_charges_e": {"F1": -0.86, "Si2": 1.22, "I3": -0.29}, "work_function_eV": {"clean": 5.09, "with_it": 5.02}, "d_band_centre_of_the_bonded_atoms_when_clean_eV": -1.17, "largest_move_of_a_slab_atom_Å": 0.15, "wavenumbers_cm-1": "35 56 71 91 146 182 210 317 841", "poses_and_their_eV_above_it_on_the_structures_mesh": [["Si to 1 Co and 1 Si; I to 1 Co", 0.0], ["Si to 1 Co and 2 Si; I to 1 Co", 0.06], ["Si to 1 Co and 1 Si", 0.18]], "structure_Å": "F1 0.00 0.00 3.20; Si2 0.65 0.78 1.95; I3 0.51 3.30 2.73; Co(s) 1.61 0.21 0.09; Si(s) -0.44 1.58 -0.05; Co(s) 0.36 3.78 0.09"}, "run_times": ["a search for a fragment's poses with the learned potential PET-MAD (93 atoms): 563 s on 16 vCPUs (Intel Xeon).", "relaxations with a learned potential, and not DFT (93 atoms): 11 s on one shared H100.", "rev-vdW-DF2 relaxation of a slab, 6 runs (90 to 93 atoms): 25 to 175 s each on 16 vCPUs (AMD EPYC, Intel Xeon).", "rev-vdW-DF2 single point on a slab, with a search for lower electronic states, 4 runs (90 to 93 atoms): 59 to 470 s each on 16 vCPUs (AMD EPYC, Intel Xeon).", "r²SCAN+rVV10 single point on a slab, with a search for lower electronic states, 2 runs (90 to 93 atoms): 132 to 174 s each on 16 vCPUs (AMD EPYC).", "optB88-vdW single point on a slab, with a search for lower electronic states, 2 runs (90 to 93 atoms): 103 to 154 s each on 16 vCPUs (Intel Xeon).", "RPBE single point on a slab, with a search for lower electronic states, 2 runs (90 to 93 atoms): 36 to 38 s each on 16 vCPUs (AMD EPYC).", "rev-vdW-DF2 force constants of an adsorbate by finite differences in the DFT code (93 atoms): 396 s on 16 vCPUs (Intel Xeon)."]}